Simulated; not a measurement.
{"material": "amorphous SiO₂/largely crystalline HfO₂ with an oxide layer of 50% Eu and 50% Rb", "family": "dipole layers between amorphous silica and largely crystalline hafnia", "design": {"dopant": "Eu", "codopant": "Rb", "share": 50}, "added_cations_1e14_per_cm2": {"Eu": 3.63, "Rb": 3.63}, "method": "Learned potentials made this structure. NEP89 quenched the two films, and PET-MAD relaxed them, and then, with every mass set to 25 u, melted the middle of the stack at 5000 K, held it at 3200 K for 4.5 ps, cooled it to 1400 K in 9 ps and then to 100 K, and relaxed it. r²SCAN in VASP at 420 eV (PAW, Γ point, dipole correction) then relaxed it for up to 12 steps, towards 0.12 eV/Å. Atoms tagged 0 stayed where the potentials put them, and those tagged 2 moved as one body. A threshold shift is the vacuum step of a blank, which is the same stack with a layer of HfO₂, less this stack's. The learned potential is poor for open 4f shells, so it melted Y in place of Eu, and only the DFT relaxation tells the two apart. There Eu is trivalent, with its 4f electrons held in the core, so their levels are left out of the gap. Our DFT code has no PAW file of Eu, Gd or Yb with 4f in the core, so VASP calculated these cells. The undoped ones are our DFT code's.", "check_against_measurements": "This method missed its check: for six elements, differences between mean shifts were 0.32 V off, where 0.25 was allowed and predicting no change gives 0.44. That supports a large change's direction, and not its size. The other quantities are unchecked. No measured shift was compared for Eu. No measured shift was compared for Rb.", "limits": "There is no silicon channel, gate metal or fixed charge, and the layer was put at the interface by hand. The potentials have no explicit long-range electrostatics. PET-MAD's energies favour large dipoles more than r²SCAN's do, so it probably exaggerates differences between layers. The slab's free faces can set its gap. The melt's height is fixed by an assumed volume for each oxide, which the added thickness mostly repeats.", "note": "This is one small glass. Its step scatters from glass to glass by 0.6 to 1.2 V, depending on the layer, so only the mean of many is a prediction. A state's shares are of its weight inside VASP's PAW spheres, and another division would give other shares.", "zero_of_the_shifts": "The blank only adds HfO₂ to HfO₂, which should shift nothing, yet its vacuum step lies 0.26 ± 0.05 V from that of the stack with no layer, for an unknown cause. So the zero of these shifts is unsure by about that much, and those from the blank were mostly more negative than the measured ones.", "threshold_shift_of_all_cells_V": {"mean": -1.35, "standard_error": 0.097, "cells": 124, "mean_from_the_stack_with_no_layer": -1.085}, "r2SCAN": {"vacuum_step_hafnia_less_silica_eV": 0.384, "slab_gap_eV": 3.837, "highest_filled_state_shares": {"Si": 0.0, "O": 0.87, "Hf": 0.07, "Rb": 0.01, "Eu": 0.05}, "lowest_empty_state_shares": {"Si": 0.33, "O": 0.55, "Hf": 0.03, "Rb": 0.02, "Eu": 0.07}, "threshold_shift_V": -1.776, "largest_force_left_eV_per_angstrom": 0.135, "dopants": {"Eu": {"effective_coordination_number": 6.49, "oxygen_bond_angstrom": 2.355, "share_of_its_oxygens_on_Si": 0.3, "share_of_its_oxygens_on_Hf": 0.7}, "Rb": {"effective_coordination_number": 6.76, "oxygen_bond_angstrom": 2.98, "share_of_its_oxygens_on_Si": 0.67, "share_of_its_oxygens_on_Hf": 0.33}}, "Si_O_Si_bridges": 46, "oxygens_on_one_Si": 5, "O_O_bonds": 0}, "structure_from_the_learned_potentials": {"cell_angstrom": [10.5, 10.5, 29.0], "elements": "Si O O O O O O O O O Si Si O Si O O O O O Si O O Si Si Si O O Si O O O O O Si Si Si Si O O O Si O Si O O Si O Si O O O O O O O Si Si O O Si O Si Si O O Si O O O O O Si Hf Hf O Hf Hf O O O Hf O Hf O O O O O O O O O O O Hf Hf O O O O O O O O O O O Hf O O O Hf O Hf Hf O Hf O O Hf O Hf Hf O O Hf O O Hf O O Hf Hf O Hf O O O Hf O Hf O O Hf Rb Rb O Eu O Eu O Eu O O O Rb O Rb Eu O", "tags": "0100100000001111101000011001101000111101010101101010101100100110000111101112121222122222222111221122211212211212121112121222111221112121111212211111111111111111", "positions_angstrom": [[1.001, 0.464, 6.247], [0.613, 9.333, 10.242], [0.733, 9.462, 5.62], [10.414, 1.648, 5.906], [2.837, 9.5, 12.504], [9.079, 9.995, 8.584], [3.467, 5.588, 7.459], [7.79, 6.24, 5.259], [2.524, 7.428, 5.634], [0.857, 7.606, 7.572], [3.625, 1.691, 6.711], [9.263, 5.832, 5.842], [8.533, 1.692, 13.256], [4.23, 9.847, 11.844], [6.45, 2.213, 12.282], [7.688, 4.234, 12.296], [7.118, 6.659, 11.645], [1.061, 4.887, 7.809], [1.921, 2.236, 11.07], [0.24, 6.236, 8.202], [2.949, 3.075, 7.197], [9.174, 3.035, 7.939], [0.988, 7.881, 5.97], [8.104, 5.397, 11.281], [2.637, 3.675, 11.091], [4.939, 6.402, 5.311], [7.831, 2.153, 5.881], [9.665, 0.678, 13.806], [0.412, 6.286, 9.782], [4.55, 7.909, 7.391], [4.925, 1.972, 10.088], [6.599, 3.22, 7.939], [0.977, 0.293, 7.853], [2.572, 4.368, 8.072], [8.048, 2.648, 11.916], [0.06, 10.376, 9.172], [0.597, 5.946, 11.373], [7.417, 9.029, 10.444], [10.41, 6.859, 5.249], [5.348, 8.635, 12.08], [3.802, 6.824, 6.426], [7.826, 2.422, 10.233], [9.294, 2.764, 6.315], [8.03, 4.885, 9.712], [5.089, 1.95, 6.043], [6.369, 7.928, 11.008], [2.976, 4.232, 9.613], [7.906, 3.385, 8.916], [9.556, 5.886, 11.841], [3.947, 0.714, 7.944], [0.496, 0.892, 12.677], [9.305, 6.053, 7.466], [9.79, 3.036, 11.692], [6.349, 5.993, 7.421], [1.53, 4.655, 11.704], [5.007, 2.178, 11.704], [7.565, 9.588, 8.915], [6.233, 4.165, 5.484], [10.325, 1.246, 9.989], [6.339, 5.727, 5.814], [6.504, 0.295, 8.689], [4.979, 0.634, 9.186], [0.351, 1.898, 11.339], [2.498, 0.951, 5.799], [7.126, 8.416, 7.896], [6.422, 2.822, 6.352], [9.533, 4.225, 5.589], [1.383, 7.083, 12.108], [5.567, 7.302, 9.714], [4.018, 3.484, 11.95], [4.381, 9.995, 10.205], [5.906, 7.376, 8.126], [1.573, 2.955, 19.66], [8.952, 8.905, 19.164], [1.376, 6.645, 18.62], [8.852, 7.174, 23.322], [5.762, 7.984, 19.499], [1.848, 8.428, 21.738], [4.742, 4.122, 17.494], [1.852, 0.454, 21.932], [3.601, 9.84, 22.221], [5.351, 8.428, 21.74], [6.857, 4.973, 17.503], [0.104, 6.024, 23.746], [3.601, 3.217, 23.693], [8.851, 5.702, 21.936], [0.101, 8.464, 23.694], [5.35, 3.178, 21.736], [7.097, 3.216, 23.692], [7.1, 8.467, 23.697], [3.602, 0.777, 23.746], [5.457, 9.48, 18.109], [7.023, 2.86, 17.955], [3.738, 7.213, 19.671], [3.601, 4.589, 22.221], [0.101, 9.839, 22.224], [7.632, 7.447, 19.051], [3.023, 6.795, 16.548], [0.102, 3.216, 23.691], [7.1, 0.777, 23.751], [1.852, 3.179, 21.736], [10.02, 8.614, 17.475], [4.759, 1.598, 18.543], [3.602, 6.026, 23.749], [3.622, 4.151, 20.042], [8.85, 8.428, 21.74], [5.353, 0.453, 21.932], [3.639, 10.41, 18.114], [2.213, 1.562, 18.152], [5.35, 5.703, 21.933], [10.27, 3.084, 17.514], [7.101, 9.839, 22.226], [7.072, 9.682, 20.066], [1.853, 7.174, 23.32], [5.478, 3.248, 19.661], [0.191, 9.306, 20.097], [6.699, 0.703, 18.673], [8.85, 0.452, 21.937], [0.087, 1.698, 19.709], [5.352, 1.924, 23.32], [6.92, 4.533, 20.066], [8.851, 1.925, 23.321], [5.351, 7.174, 23.322], [7.1, 6.028, 23.746], [2.708, 2.764, 15.066], [3.378, 2.701, 16.865], [8.752, 5.117, 18.149], [0.102, 0.777, 23.747], [1.852, 1.926, 23.32], [3.69, 0.636, 16.196], [2.15, 4.147, 17.843], [1.947, 8.278, 19.692], [7.1, 4.59, 22.221], [8.555, 0.223, 18.135], [0.102, 4.59, 22.221], [3.403, 9.792, 20.058], [7.068, 5.332, 15.697], [6.916, 1.808, 20.225], [0.173, 5.09, 17.786], [1.854, 5.704, 21.93], [1.259, 7.855, 16.437], [3.597, 8.468, 23.692], [8.85, 3.178, 21.738], [3.516, 5.81, 18.171], [4.752, 5.331, 14.232], [2.79, 7.837, 9.669], [4.384, 0.859, 12.49], [8.781, 3.136, 19.468], [2.045, 9.234, 17.843], [0.072, 0.925, 17.494], [0.207, 6.162, 16.113], [2.449, 0.637, 14.416], [9.322, 9.638, 13.569], [10.415, 1.071, 15.189], [5.51, 6.437, 18.13], [9.48, 4.088, 14.648], [1.447, 9.103, 14.875], [8.091, 7.922, 15.508], [0.677, 8.992, 12.509], [0.232, 4.413, 19.971]]}, "structure_after_r2SCAN": {"cell_angstrom": [10.5, 10.5, 29.0], "elements": "Si O O O O O O O O O Si Si O Si O O O O O Si O O Si Si Si O O Si O O O O O Si Si Si Si O O O Si O Si O O Si O Si O O O O O O O Si Si O O Si O Si Si O O Si O O O O O Si Hf Hf O Hf Hf O O O Hf O Hf O O O O O O O O O O O Hf Hf O O O O O O O O O O O Hf O O O Hf O Hf Hf O Hf O O Hf O Hf Hf O O Hf O O Hf O O Hf Hf O Hf O O O Hf O Hf O O Hf Rb Rb O Eu O Eu O Eu O O O Rb O Rb Eu O", "tags": "0100100000001111101000011001101000111101010101101010101100100110000111101112121222122222222111221122211212211212121112121222111221112121111212211111111111111111", "positions_angstrom": [[1.001, 0.464, 6.247], [0.583, 9.341, 10.207], [0.733, 9.462, 5.62], [10.414, 1.648, 5.906], [2.756, 9.481, 12.287], [9.079, 9.995, 8.584], [3.467, 5.588, 7.459], [7.79, 6.24, 5.259], [2.524, 7.428, 5.634], [0.857, 7.606, 7.572], [3.625, 1.691, 6.711], [9.263, 5.832, 5.842], [8.463, 1.8, 13.229], [4.192, 9.846, 11.791], [6.412, 2.188, 12.222], [7.604, 4.252, 12.231], [7.114, 6.689, 11.616], [1.061, 4.887, 7.809], [1.888, 2.223, 11.144], [0.24, 6.236, 8.202], [2.949, 3.075, 7.197], [9.174, 3.035, 7.939], [0.988, 7.881, 5.97], [8.076, 5.419, 11.258], [2.605, 3.665, 11.097], [4.939, 6.402, 5.311], [7.831, 2.153, 5.881], [9.582, 0.78, 13.772], [0.396, 6.297, 9.78], [4.55, 7.909, 7.391], [4.881, 1.992, 10.049], [6.599, 3.22, 7.939], [0.977, 0.293, 7.853], [2.572, 4.368, 8.072], [7.989, 2.679, 11.877], [0.053, 10.395, 9.155], [0.574, 5.948, 11.377], [7.402, 9.049, 10.446], [10.41, 6.859, 5.249], [5.324, 8.648, 12.086], [3.802, 6.824, 6.426], [7.796, 2.401, 10.202], [9.294, 2.764, 6.315], [8.023, 4.888, 9.688], [5.089, 1.95, 6.043], [6.349, 7.951, 11.009], [2.951, 4.195, 9.609], [7.906, 3.385, 8.916], [9.525, 5.917, 11.82], [3.947, 0.714, 7.944], [0.326, 0.901, 12.556], [9.305, 6.053, 7.466], [9.729, 3.092, 11.615], [6.349, 5.993, 7.421], [1.48, 4.637, 11.662], [4.968, 2.195, 11.664], [7.565, 9.588, 8.915], [6.233, 4.165, 5.484], [10.338, 1.307, 9.896], [6.339, 5.727, 5.814], [6.504, 0.295, 8.689], [4.988, 0.642, 9.172], [0.278, 1.945, 11.277], [2.498, 0.951, 5.799], [7.126, 8.416, 7.896], [6.422, 2.822, 6.352], [9.533, 4.225, 5.589], [1.41, 7.047, 12.117], [5.558, 7.308, 9.71], [3.995, 3.497, 11.928], [4.439, 9.978, 10.169], [5.906, 7.376, 8.126], [1.312, 3.477, 19.207], [8.663, 9.372, 18.882], [1.13, 7.184, 18.216], [8.618, 7.733, 22.86], [5.515, 8.49, 19.091], [1.614, 8.987, 21.276], [4.535, 4.604, 17.139], [1.618, 1.012, 21.47], [3.367, 10.399, 21.759], [5.117, 8.987, 21.278], [6.573, 5.432, 17.08], [-0.13, 6.583, 23.283], [3.367, 3.776, 23.231], [8.617, 6.26, 21.474], [-0.133, 9.023, 23.232], [5.116, 3.736, 21.274], [6.863, 3.775, 23.23], [6.866, 9.025, 23.235], [3.368, 1.336, 23.284], [5.248, 9.969, 17.676], [6.784, 3.273, 17.466], [3.503, 7.75, 19.265], [3.367, 5.148, 21.759], [-0.133, 10.398, 21.762], [7.384, 7.907, 18.692], [2.814, 7.304, 16.228], [-0.132, 3.775, 23.228], [6.866, 1.336, 23.289], [1.618, 3.738, 21.274], [9.771, 9.078, 17.166], [4.552, 2.09, 18.152], [3.368, 6.585, 23.286], [3.393, 4.719, 19.597], [8.616, 8.987, 21.278], [5.119, 1.012, 21.47], [3.458, 10.92, 17.73], [2.079, 2.068, 17.822], [5.116, 6.262, 21.471], [10.256, 3.513, 17.312], [6.867, 10.398, 21.764], [6.814, 10.177, 19.641], [1.619, 7.732, 22.858], [5.234, 3.735, 19.242], [-0.021, 9.892, 19.625], [6.478, 1.219, 18.224], [8.616, 1.011, 21.475], [-0.073, 2.166, 19.458], [5.118, 2.483, 22.858], [6.669, 5.034, 19.571], [8.617, 2.483, 22.859], [5.117, 7.733, 22.86], [6.866, 6.586, 23.284], [2.517, 3.222, 14.695], [3.171, 3.206, 16.489], [8.523, 5.5, 17.555], [-0.132, 1.336, 23.285], [1.618, 2.485, 22.857], [3.565, 1.144, 15.849], [1.969, 4.686, 17.401], [1.728, 8.808, 19.28], [6.866, 5.149, 21.759], [8.34, 0.691, 17.816], [-0.132, 5.148, 21.758], [3.199, 10.296, 19.637], [6.664, 5.798, 15.271], [6.672, 2.304, 19.787], [-0.026, 5.553, 17.421], [1.62, 6.263, 21.468], [1.005, 8.268, 16.162], [3.363, 9.026, 23.229], [8.616, 3.737, 21.276], [3.316, 6.298, 17.837], [4.077, 6.043, 13.992], [2.763, 7.863, 9.701], [4.324, 0.869, 12.428], [8.569, 3.564, 19.014], [1.799, 9.803, 17.454], [0.002, 1.08, 17.365], [0.034, 6.602, 15.722], [2.317, 1.023, 14.085], [9.17, 9.749, 13.615], [10.4, 1.318, 15.05], [5.278, 6.943, 17.731], [9.092, 4.279, 14.652], [1.348, 9.445, 14.594], [7.557, 8.404, 15.386], [0.539, 8.971, 12.511], [0.001, 4.986, 19.551]]}, "run_times": ["melt and quench of 2 cells with the learned potential PET-MAD, 64 runs (160 atoms): 1,997 to 6,272 s each on 4 vCPUs (AMD EPYC, Intel Xeon).", "r²SCAN relaxation in VASP, 124 runs (160 atoms): 859 to 5,820 s each on 16 vCPUs (AMD EPYC, Intel Xeon).", "HSE06 single point in VASP, 4 runs (160 atoms): 1,174 to 1,704 s each on 16 vCPUs (AMD EPYC).", "r²SCAN relaxation in VASP, with no result as it passed its time limit: 24,004 s on 16 vCPUs (AMD EPYC)."]}